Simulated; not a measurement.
{"material": "amorphous SiO₂/largely crystalline HfO₂ with an oxide layer of 75% Rb and 25% Ga", "family": "dipole layers between amorphous silica and largely crystalline hafnia", "design": {"dopant": "Ga", "codopant": "Rb", "share": 75}, "added_cations_1e14_per_cm2": {"Ga": 1.81, "Rb": 5.44}, "method": "Learned potentials made this structure. NEP89 quenched the two films, and PET-MAD relaxed them, and then, with every mass set to 25 u, melted the middle of the stack at 5000 K, held it at 3200 K for 4.5 ps, cooled it to 1400 K in 9 ps and then to 100 K, and relaxed it. r²SCAN at 500 eV (PAW, Γ point, dipole correction) then relaxed it for up to 12 steps, towards 0.12 eV/Å. Atoms tagged 0 stayed where the potentials put them, and those tagged 2 moved as one body. The undoped stacks' and crystalline oxides' values were calculated beforehand in the DFT code, with the same PAW files. A threshold shift is the vacuum step of a blank, which is the same stack with a layer of HfO₂, less this stack's.", "check_against_measurements": "This method missed its check: for six elements, differences between mean shifts were 0.32 V off, where 0.25 was allowed and predicting no change gives 0.44. That supports a large change's direction, and not its size. The other quantities are unchecked. No measured shift was compared for Ga. No measured shift was compared for Rb.", "limits": "There is no silicon channel, gate metal or fixed charge, and the layer was put at the interface by hand. The potentials have no explicit long-range electrostatics. PET-MAD's energies favour large dipoles more than r²SCAN's do, so it probably exaggerates differences between layers. The slab's free faces can set its gap. The melt's height is fixed by an assumed volume for each oxide, which the added thickness mostly repeats.", "note": "This is one small glass. Its step scatters from glass to glass by 0.6 to 1.2 V, depending on the layer, so only the mean of many is a prediction. A state's shares are as the DFT code divides it among the atoms, and another division would give other shares.", "zero_of_the_shifts": "The blank only adds HfO₂ to HfO₂, which should shift nothing, yet its vacuum step lies 0.26 ± 0.05 V from that of the stack with no layer, for an unknown cause. So the zero of these shifts is unsure by about that much, and those from the blank were mostly more negative than the measured ones.", "threshold_shift_of_all_cells_V": {"mean": -1.394, "standard_error": 0.114, "cells": 125, "mean_from_the_stack_with_no_layer": -1.127}, "r2SCAN": {"vacuum_step_hafnia_less_silica_eV": 0.736, "slab_gap_eV": 3.097, "highest_filled_state_shares": {"O": 0.95, "Si": 0.0, "Hf": 0.05, "Rb": 0.0, "Ga": 0.0}, "lowest_empty_state_shares": {"O": 0.67, "Si": 0.24, "Hf": 0.0, "Rb": 0.08, "Ga": 0.0}, "threshold_shift_V": -1.762, "largest_force_left_eV_per_angstrom": 0.407, "dopants": {"Ga": {"effective_coordination_number": 4.22, "oxygen_bond_angstrom": 1.889, "share_of_its_oxygens_on_Si": 0.29, "share_of_its_oxygens_on_Hf": 0.57}, "Rb": {"effective_coordination_number": 4.86, "oxygen_bond_angstrom": 2.878, "share_of_its_oxygens_on_Si": 0.54, "share_of_its_oxygens_on_Hf": 0.42}}, "Si_O_Si_bridges": 46, "oxygens_on_one_Si": 4, "O_O_bonds": 0}, "structure_from_the_learned_potentials": {"cell_angstrom": [10.5, 10.5, 29.0], "elements": "O Si O Si O O O O O O Si O Si O O O O Si O Si O O O Si O O Si O O O O Si Si Si O O Si O Si O O O O O O O Si Si Si O Si O Si Si O Si O O O O Si O Si Si O O O O O O Si O O Hf O O O O O O O Hf O O Hf O O Hf Hf Hf Hf O O O O O Hf O O O O O Hf O Hf Hf Hf O Hf O Hf Hf O O O Hf O Hf Hf O O O O Hf O O O O O O Hf O O Hf O O Hf O O Hf Hf O O O O Rb O O Rb Ga O O O Rb Rb Rb Rb Ga", "tags": "10001100010110110101101110011001111100011100111000100111100001000000010011211212221112221112221121211221212112211211211221221222211222112112221111111111111111", "positions_angstrom": [[1.15, 2.905, 10.441], [8.499, 0.38, 6.352], [6.005, 5.307, 7.944], [9.253, 5.872, 6.887], [7.203, 2.138, 11.926], [6.998, 3.809, 9.846], [2.183, 1.842, 8.133], [8.112, 10.235, 7.795], [0.698, 2.908, 6.212], [6.095, 9.074, 9.256], [9.8, 2.844, 7.06], [1.162, 8.483, 14.427], [0.97, 1.82, 9.258], [5.594, 0.103, 7.326], [2.993, 3.688, 12.053], [9.132, 0.494, 11.058], [1.512, 9.627, 7.801], [6.464, 8.564, 10.734], [10.091, 1.973, 8.396], [9.107, 7.31, 9.72], [4.399, 3.829, 9.739], [7.318, 10.379, 5.34], [6.879, 9.88, 11.664], [4.141, 4.461, 11.226], [2.938, 10.278, 13.423], [7.854, 5.862, 6.055], [1.434, 7.113, 6.038], [2.613, 7.87, 12.323], [6.817, 1.007, 9.661], [1.994, 0.681, 5.772], [9.397, 4.352, 7.426], [1.9, 9.135, 13.14], [10.407, 9.989, 10.822], [1.33, 3.332, 12.054], [8.312, 4.532, 12.075], [5.096, 8.045, 11.408], [5.011, 2.874, 6.137], [5.503, 6.865, 5.837], [4.252, 7.87, 5.845], [9.914, 8.702, 9.951], [0.585, 9.563, 12.196], [0.988, 0.38, 10.004], [9.069, 6.907, 8.15], [4.816, 9.271, 5.129], [2.939, 8.298, 9.756], [3.691, 5.968, 10.917], [7.049, 3.734, 11.472], [2.5, 8.381, 8.193], [2.096, 2.129, 6.528], [8.59, 2.023, 6.33], [3.556, 7.554, 11.085], [5.71, 4.23, 5.556], [5.738, 3.947, 8.82], [9.631, 5.564, 11.954], [7.647, 7.501, 10.488], [7.56, 0.782, 11.098], [9.768, 6.02, 10.404], [1.685, 7.072, 7.657], [0.053, 6.23, 5.919], [9.991, 10.393, 6.046], [1.025, 9.971, 6.271], [5.588, 4.276, 12.004], [6.66, 10.376, 8.508], [6.28, 5.552, 6.343], [3.852, 8.416, 7.312], [5.303, 1.534, 5.255], [3.381, 3.003, 6.103], [5.571, 2.79, 7.682], [1.128, 8.597, 5.443], [0.473, 4.718, 12.272], [5.718, 0.02, 5.702], [2.946, 6.941, 5.352], [4.817, 4.401, 16.384], [8.208, 8.954, 18.508], [6.414, 9.038, 22.051], [8.916, 8.282, 15.665], [6.382, 5.021, 18.355], [6.411, 3.791, 22.053], [8.071, 2.329, 20.179], [8.164, 3.465, 23.864], [8.164, 8.716, 23.864], [4.662, 4.906, 22.346], [1.106, 5.249, 20.198], [9.887, 10.235, 18.192], [3.132, 1.116, 19.615], [9.912, 9.039, 22.048], [1.17, 1.023, 23.811], [8.162, 10.154, 22.338], [9.74, 1.161, 19.665], [5.915, 6.029, 16.624], [4.551, 8.873, 18.121], [9.916, 1.065, 21.857], [4.664, 1.023, 23.81], [2.91, 3.792, 22.053], [8.151, 10.336, 20.106], [6.976, 7.419, 17.92], [4.664, 10.153, 22.339], [10.02, 7.746, 18.121], [1.161, 3.463, 23.871], [4.836, 7.78, 16.444], [3.085, 5.124, 18.25], [6.413, 6.315, 21.861], [2.912, 7.569, 23.443], [8.185, 5.084, 20.261], [2.912, 2.316, 23.438], [1.145, 9.026, 18.685], [9.913, 2.319, 23.439], [8.22, 7.679, 20.067], [4.516, 3.775, 18.406], [1.158, 8.716, 23.865], [1.163, 4.904, 22.346], [9.948, 6.378, 19.73], [4.671, 5.131, 20.243], [2.915, 1.069, 21.851], [3.094, 2.359, 18.085], [2.862, 6.367, 19.707], [4.658, 3.463, 23.867], [6.49, 6.464, 19.791], [6.373, 1.149, 19.645], [9.916, 3.788, 22.052], [8.156, 1.026, 23.808], [1.172, 0.245, 20.059], [1.169, 6.276, 23.815], [1.162, 10.155, 22.338], [4.754, 2.359, 19.985], [2.917, 6.319, 21.859], [2.911, 9.044, 22.056], [9.912, 6.315, 21.861], [8.165, 6.275, 23.816], [7.526, 5.799, 15.631], [8.117, 3.683, 18.685], [6.411, 1.066, 21.852], [4.664, 8.713, 23.864], [6.414, 7.567, 23.443], [9.242, 5.331, 18.019], [2.631, 7.749, 18.154], [9.913, 7.571, 23.44], [4.773, 7.586, 19.606], [4.667, 10.324, 20.108], [6.411, 2.318, 23.436], [8.165, 4.905, 22.344], [4.663, 6.272, 23.82], [6.392, 10.034, 18.16], [9.724, 2.531, 18.247], [1.071, 7.822, 20.191], [3.733, 0.826, 11.02], [6.543, 2.486, 18.097], [1.002, 2.324, 13.199], [6.469, 8.83, 14.448], [10.109, 7.485, 14.451], [10.399, 5.978, 15.443], [2.926, 10.176, 18.128], [9.423, 6.861, 12.854], [9.229, 3.671, 14.809], [3.406, 2.172, 15.08], [2.488, 6.177, 15.795], [0.139, 0.379, 15.452], [9.05, 6.534, 16.576]]}, "structure_after_r2SCAN": {"cell_angstrom": [10.5, 10.5, 29.0], "elements": "O Si O Si O O O O O O Si O Si O O O O Si O Si O O O Si O O Si O O O O Si Si Si O O Si O Si O O O O O O O Si Si Si O Si O Si Si O Si O O O O Si O Si Si O O O O O O Si O O Hf O O O O O O O Hf O O Hf O O Hf Hf Hf Hf O O O O O Hf O O O O O Hf O Hf Hf Hf O Hf O Hf Hf O O O Hf O Hf Hf O O O O Hf O O O O O O Hf O O Hf O O Hf O O Hf Hf O O O O Rb O O Rb Ga O O O Rb Rb Rb Rb Ga", "tags": "10001100010110110101101110011001111100011100111000100111100001000000010011211212221112221112221121211221212112211211211221221222211222112112221111111111111111", "positions_angstrom": [[1.216, 2.99, 10.297], [8.499, 0.38, 6.352], [6.005, 5.307, 7.944], [9.253, 5.872, 6.887], [7.136, 2.1, 11.936], [6.991, 3.777, 9.833], [2.183, 1.842, 8.133], [8.112, 10.235, 7.795], [0.698, 2.908, 6.212], [6.097, 9.074, 9.252], [9.8, 2.844, 7.06], [0.988, 8.018, 14.434], [0.974, 1.806, 9.246], [5.594, 0.103, 7.326], [2.988, 3.854, 12.008], [9.119, 0.489, 11.157], [1.512, 9.627, 7.801], [6.416, 8.563, 10.747], [10.091, 1.973, 8.396], [9.06, 7.299, 9.744], [4.395, 3.782, 9.705], [7.318, 10.379, 5.34], [6.86, 9.856, 11.676], [4.166, 4.503, 11.148], [2.771, 9.845, 13.655], [7.854, 5.862, 6.055], [1.434, 7.113, 6.038], [2.483, 7.626, 12.253], [6.849, 0.995, 9.66], [1.994, 0.681, 5.772], [9.397, 4.352, 7.426], [1.72, 8.768, 13.208], [10.372, 9.961, 10.868], [1.391, 3.329, 11.912], [8.302, 4.431, 12.038], [5.015, 8.128, 11.421], [5.011, 2.874, 6.137], [5.503, 6.865, 5.837], [4.252, 7.87, 5.845], [9.832, 8.719, 9.946], [0.541, 9.404, 12.198], [0.934, 0.392, 10.046], [9.069, 6.907, 8.15], [4.816, 9.271, 5.129], [2.906, 8.344, 9.755], [3.823, 6.003, 10.692], [7.021, 3.688, 11.462], [2.5, 8.381, 8.193], [2.096, 2.129, 6.528], [8.59, 2.023, 6.33], [3.524, 7.536, 11.049], [5.71, 4.23, 5.556], [5.738, 3.947, 8.82], [9.585, 5.478, 11.995], [7.582, 7.47, 10.493], [7.536, 0.749, 11.12], [9.732, 6.041, 10.47], [1.685, 7.072, 7.657], [0.053, 6.23, 5.919], [9.991, 10.393, 6.046], [1.025, 9.971, 6.271], [5.585, 4.305, 11.964], [6.66, 10.376, 8.508], [6.28, 5.552, 6.343], [3.852, 8.416, 7.312], [5.303, 1.534, 5.255], [3.381, 3.003, 6.103], [5.571, 2.79, 7.682], [1.128, 8.597, 5.443], [0.414, 4.59, 12.244], [5.718, 0.02, 5.702], [2.946, 6.941, 5.352], [5.192, 2.926, 16.187], [8.504, 7.433, 18.192], [6.68, 7.422, 21.855], [8.896, 7.169, 16.019], [6.678, 3.472, 18.163], [6.678, 2.175, 21.856], [8.319, 0.768, 19.989], [8.43, 1.849, 23.667], [8.43, 7.1, 23.668], [4.928, 3.289, 22.15], [1.388, 3.611, 19.983], [10.224, 8.678, 18.074], [3.394, -0.43, 19.441], [10.179, 7.423, 21.851], [1.436, -0.593, 23.614], [8.428, 8.538, 22.141], [9.999, -0.418, 19.545], [6.243, 4.575, 16.431], [4.783, 7.347, 18.038], [10.182, -0.552, 21.66], [4.93, -0.593, 23.614], [3.176, 2.176, 21.857], [8.408, 8.77, 19.884], [7.331, 5.805, 17.732], [4.93, 8.537, 22.142], [10.364, 6.145, 17.932], [1.427, 1.847, 23.675], [5.145, 6.322, 16.293], [3.36, 3.586, 17.957], [6.679, 4.699, 21.665], [3.178, 5.953, 23.246], [8.488, 3.495, 20.047], [3.178, 0.7, 23.242], [1.414, 7.448, 18.577], [10.179, 0.702, 23.242], [8.542, 6.104, 19.825], [4.813, 2.247, 18.225], [1.424, 7.1, 23.669], [1.429, 3.287, 22.149], [10.243, 4.786, 19.543], [4.876, 3.494, 20.016], [3.181, -0.547, 21.654], [3.331, 0.851, 17.921], [3.141, 4.735, 19.506], [4.925, 1.847, 23.67], [6.848, 4.913, 19.604], [6.656, -0.433, 19.44], [10.182, 2.172, 21.856], [8.422, -0.59, 23.612], [1.451, -1.358, 19.927], [1.435, 4.659, 23.618], [1.428, 8.539, 22.141], [5.042, 0.775, 19.77], [3.184, 4.703, 21.662], [3.177, 7.427, 21.86], [10.178, 4.699, 21.665], [8.431, 4.659, 23.62], [7.858, 4.402, 15.408], [8.395, 2.099, 18.481], [6.677, -0.551, 21.656], [4.93, 7.096, 23.668], [6.68, 5.951, 23.246], [9.561, 3.722, 17.756], [2.942, 6.206, 18.031], [10.179, 5.955, 23.244], [5.102, 5.974, 19.415], [4.918, 8.728, 19.883], [6.677, 0.702, 23.24], [8.431, 3.289, 22.147], [4.929, 4.656, 23.624], [6.649, 8.469, 17.934], [10.04, 0.964, 18.126], [1.349, 6.189, 20.035], [3.503, 0.701, 11.451], [6.838, 0.905, 17.878], [1.272, 2.092, 12.865], [6.659, 8.276, 14.915], [10.112, 6.823, 14.667], [10.596, 5.135, 15.174], [3.15, 8.649, 17.952], [9.332, 6.695, 12.976], [9.482, 2.582, 14.292], [3.261, 1.678, 14.843], [2.723, 5.04, 15.588], [1.16, -0.263, 16.277], [9.299, 5.075, 16.489]]}, "run_times": ["melt and quench of 2 cells with the learned potential PET-MAD, 64 runs (158 atoms): 2,617 to 5,335 s each on 4 vCPUs (AMD EPYC, Intel Xeon).", "r²SCAN relaxation, 125 runs (158 atoms): 124 to 1,173 s each on 16 vCPUs (AMD EPYC, Intel Xeon).", "HSE06 single point, 4 runs (158 atoms): 615 to 832 s each on 16 vCPUs (Intel Xeon)."]}